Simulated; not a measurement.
{"material": "amorphous As₃₂Sb₃₁Te₃₇", "nominal_atomic_percent": {"As": 32.0, "Sb": 31.0, "Te": 37.0}, "how_its_cells_were_made": "A learned potential (a NEP) cooled 6 melts of about 99 atoms (starting temperature 1200 K) at 0.7 to 2.1 K/ps, under 0.3 GPa, and another, PET-MAD, annealed them. VASP, in r²SCAN+rVV10 without spin, then relaxed each glass's atoms and volume at 0 K. The melts were cooled under a load, which was chosen to bring six trial glasses near their measured densities. So fast a quench leaves more disorder than a real glass has, and the composition may really crystallise or unmix.", "cell": "Number 4 of 6. One cell's values scatter about the glass's.", "atoms_in_the_cell": {"As": 32, "Sb": 30, "Te": 37}, "structure": {"method": "A learned potential's quench, last relaxed in r²SCAN+rVV10 by our DFT code.", "cubic_cell_side_angstrom": 14.693, "positions_angstrom": {"As": [[14.15, 8.38, 1.66], [10.02, 10.36, 5.81], [11.85, 7.88, 8.63], [8.23, 8.05, 9.25], [6.5, 8.38, 7.54], [3.85, 11.77, 10.79], [0.18, 10.11, 0.09], [9.2, 10.31, 9.08], [13.03, 5.91, 9.57], [13.27, 11.57, 2.77], [9.52, 4.83, 8.59], [1.0, 14.51, 1.42], [0.42, 9.14, 3.82], [8.29, 13.35, 11.16], [7.2, 8.79, 3.75], [9.03, 4.57, 5.07], [12.78, 3.8, 4.44], [3.1, 0.58, 13.41], [12.21, 5.42, 2.61], [9.77, 12.46, 4.53], [11.28, 9.61, 10.23], [7.83, 10.91, 11.11], [12.3, 5.47, 6.15], [11.86, 4.16, 8.2], [8.88, 5.84, 2.92], [10.51, 2.85, 4.02], [4.44, 8.91, 8.83], [9.77, 7.07, 7.6], [2.8, 13.22, 0.11], [4.85, 13.62, 1.47], [10.28, 4.12, 1.77], [13.93, 4.29, 1.26]], "Sb": [[1.38, 2.13, 0.09], [2.51, 9.38, 13.57], [1.31, 0.23, 11.23], [5.13, 7.11, 3.93], [1.14, 6.25, 1.34], [12.26, 13.5, 4.34], [5.79, 6.0, 6.53], [3.32, 12.47, 7.19], [0.66, 3.05, 7.58], [1.44, 0.63, 3.93], [11.9, 0.94, 9.71], [11.37, 9.94, 1.73], [6.81, 3.1, 4.73], [6.49, 10.47, 5.71], [10.2, 1.47, 13.69], [8.5, 14.46, 6.36], [13.53, 8.95, 6.65], [9.49, 9.31, 12.58], [4.58, 2.36, 8.41], [13.74, 11.74, 9.92], [10.16, 4.67, 11.24], [4.26, 0.85, 3.31], [5.98, 0.07, 13.95], [13.39, 13.28, 0.68], [13.51, 9.01, 12.73], [2.45, 10.84, 3.15], [6.32, 3.31, 12.68], [3.5, 5.8, 10.9], [6.21, 10.24, 1.66], [14.67, 5.92, 7.36]], "Te": [[6.41, 5.15, 2.23], [5.83, 4.53, 9.75], [8.02, 5.59, 12.82], [3.96, 4.69, 13.49], [3.31, 6.67, 7.65], [3.66, 9.87, 5.61], [5.14, 8.17, 11.26], [10.93, 1.27, 6.64], [11.73, 0.48, 1.99], [3.14, 3.25, 6.11], [12.21, 11.46, 6.88], [3.77, 14.27, 9.96], [9.12, 2.03, 11.03], [7.96, 0.69, 3.72], [7.26, 2.34, 0.56], [12.77, 0.78, 12.6], [10.45, 13.2, 9.68], [1.61, 3.22, 10.19], [0.77, 9.91, 8.54], [5.8, 11.65, 8.87], [7.35, 2.23, 7.49], [8.93, 13.53, 13.74], [11.06, 8.51, 4.29], [1.27, 6.65, 4.25], [5.21, 13.74, 5.59], [2.89, 3.28, 2.13], [12.95, 4.6, 13.56], [1.17, 6.96, 12.92], [7.8, 8.57, 0.11], [11.75, 7.06, 13.94], [0.86, 12.13, 12.08], [9.1, 11.73, 2.18], [3.78, 8.57, 1.37], [11.49, 11.15, 13.41], [1.05, 12.73, 5.06], [5.12, 11.83, 13.05], [14.31, 14.29, 8.58]]}}, "density": {"method": "The volume that VASP's r²SCAN+rVV10 gave after the learned potential's quench.", "known_error": "It was about 4% under the measured density in 32 chalcogenide glasses and films.", "g_per_cm3": 5.64}, "thermal_conductivity": {"method": "Calculated by the harmonic theory of Allen and Feldman, in r²SCAN+rVV10 without spin, by our plane-wave PAW DFT code. That relaxed the cell's atoms again at its volume, to 0.003 eV/Å, and found its force constants by perturbation theory, at 300 eV and Γ. They were interpolated to 4×4×4 wavevectors, with the long-ranged forces of the Born charges. A mode's diffusivity sums its couplings to the others by the heat flux, and we gave that sum's delta function a Gaussian's standard deviation of 0.32 meV, which is four spacings of the lower half of the modes. The modes have Bose–Einstein statistics, and the structure is frozen at every temperature. Anharmonicity, the long free paths of sound waves, any electrons' heat and a film's interfaces are left out.", "known_error": "It usually reads low, and it failed its check on changes. For about 35 chalcogenide glasses and films at room temperature, it gave a median of about 0.75 of the measured value, and 0.6 to 1.15 for eight in ten. Most bulk selenides read about 0.7, as did Ge₂Sb₂Te₅, the best-measured film, while one laboratory's films and two Te-rich glasses mostly read high. It followed the changes among bulk Ge–Ga–Se glasses, but among like tellurides it did worse than assuming none. Other temperatures are unchecked, and many such glasses soften or crystallise below 600 K.", "cautions": ["Some of these results are doubtful; see the notes after them."], "at_300_k_w_per_m_k": 0.157, "along_x_y_and_z_at_300_k_w_per_m_k": [0.156, 0.15, 0.166], "by_temperature_w_per_m_k": {"100 K": 0.147, "150 K": 0.153, "200 K": 0.156, "250 K": 0.157, "300 K": 0.157, "400 K": 0.158, "500 K": 0.158, "600 K": 0.158}, "notes_on_the_results": {"cautions": ["In this cell, some interpolated modes away from Γ are imaginary, and are left out."]}}, "dielectric_response": {"method": "Perturbation theory in r²SCAN+rVV10 by our DFT code, on one shifted k-point, with the ions' part from the harmonic modes at Γ. One soft mode can dominate that part in a cell.", "known_error": "These weren't checked against measurements, and defect levels in a quenched cell's gap can inflate them. In 99 chalcogenide cells the electronic constant was a median 6% above that of a method in VASP, and the static one 9%. In this cell, the program warned that the k-points may be too few for this response.", "electronic_dielectric_constant": 20.2, "static_dielectric_constant": 58.9, "mean_born_charges_e": {"As": -0.12, "Sb": 2.98, "Te": -2.31}}, "notes_on_the_results": {"remarks": ["2 of the 6 melts showed Bragg peaks at first, and ended amorphous only when cooled again, faster."]}, "run_times": ["r²SCAN+rVV10 relaxation, perturbation theory with a field and Allen–Feldman sums in our DFT code (99 atoms): 1,144 s on 16 vCPUs (AMD EPYC)."]}